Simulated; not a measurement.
{"formula": "Ca3AsBr3", "space_group": "Pm-3m", "property": "Seebeck coefficient against doping and temperature", "of": {"carriers": "holes"}, "method": {"name": "Boltzmann equation at a constant relaxation time, on HSE06's bands with spin–orbit coupling, as our own script fitted them to its levels and r²SCAN's", "program": "The DFT code and BoltzTraP2 26.3.1", "known_error": "In our only tests with gaps over 1 eV in r²SCAN, on three oxides and TiCoSb, whose gaps reach 2.2 eV, it fell short of all 14 measured coefficients, typically by a third."}, "notes": ["BoltzTraP2 interpolated the bands from 69 k-points that symmetry leaves distinct, and misses further points near the edges by about 1 meV.", "Each mass is that of one parabolic band with as many holes and the same conductivity or Seebeck coefficient.", "While one sign of carrier conducts, the coefficient depends on how the relaxation time changes with energy, and not on its length. The second set of values has scattering in proportion to the density of states, which in doped crystals missed measurements by more, nearly always falling short, and sometimes had the wrong sign.", "Doping only moves the Fermi level in the static crystal's bands, which is crude at 10²¹ per cm³. Phonon drag and polarons are left out, and whether the crystal can be so doped or so heated isn't calculated.", "The remaining notes are on the crystal's structure and ground state.", "The gap in r²SCAN+rVV10 is typically 20 to 30% too narrow, by our tests."], "caution": "Some of these results are doubtful; see the notes after them.", "structure": {"cell": {"a": 5.889}, "sites": [["Ca", "3c", 0, 0.5, 0.5], ["As", "1b", 0.5, 0.5, 0.5], ["Br", "3d", 0.5, 0, 0]], "relaxed_in": "r²SCAN+rVV10", "starting_structure": "a calculated one from the Materials Project"}, "values": {"net_doping_per_cm3": [1e+18, 1e+19, 1e+20, 1e+21], "seebeck_coefficient_microvolt_per_K": {"300 K": [454, 260, 99, 38], "600 K": [553, 356, 176, 74], "900 K": [621, 424, 237, 106]}, "seebeck_coefficient_with_scattering_by_density_of_states_microvolt_per_K": {"300 K": [396, 206, 56, 2], "600 K": [487, 290, 111, 7], "900 K": [542, 345, 156, 22]}, "conductivity_over_relaxation_time_1e18_per_ohm_m_s": {"300 K": [0.055, 0.54, 4.9, 32], "600 K": [0.048, 0.47, 4.4, 31], "900 K": [0.041, 0.41, 3.9, 29]}, "fermi_level_below_the_valence_band_top_eV": {"300 K": [-0.07, -0.01, 0.09, 0.34], "600 K": [-0.2, -0.08, 0.06, 0.32], "900 K": [-0.36, -0.18, 0.01, 0.3]}, "conductivity_mass_in_electron_masses": {"300 K": [0.51, 0.52, 0.58, 0.89], "600 K": [0.59, 0.59, 0.64, 0.92], "900 K": [0.68, 0.69, 0.72, 0.98]}, "seebeck_mass_in_electron_masses": {"300 K": [0.73, 0.74, 0.77, 1.3], "600 K": [0.79, 0.8, 0.84, 1.3], "900 K": [0.9, 0.9, 0.95, 1.3]}, "highest_power_factor_over_relaxation_time_1e10_W_per_m_K2_s": {"300 K": 5.1, "600 K": 17, "900 K": 33}, "doping_at_that_power_factor_per_cm3": {"300 K": 5e+19, "600 K": 1e+21, "900 K": 1e+21}, "seebeck_coefficient_at_that_power_factor_microvolt_per_K": {"300 K": 137, "600 K": 74, "900 K": 106}, "with_a_coefficient_of_at_least_100_microvolt_per_K": {"highest_power_factor_over_relaxation_time_1e10_W_per_m_K2_s": {"600 K": 15}, "doping_at_that_power_factor_per_cm3": {"600 K": 4e+20}, "seebeck_coefficient_at_that_power_factor_microvolt_per_K": {"600 K": 101}}, "gap_of_these_bands_eV": 2.41}, "ground_state": {"method": "r²SCAN+rVV10", "program": "dft", "energy_above_hull_meV_per_atom": 0, "magnetic_order": "none"}, "notes_on_the_results": {"notes": ["The bands are r²SCAN's, corrected by a fit to HSE06's own levels at 47 k-points. Near the edges the fit misses a point that is left out of it by about 2 meV, on average.", "The bands have a gap of 2.41 eV, against a gap of 1.90 eV in r²SCAN with spin–orbit coupling.", "Within 0.3 eV of their top, the valence bands have maxima at Γ (one valley, shared by 2 bands) and at Γ (one valley, 0.25 eV lower).", "The highest power factor is sought among the dopings of 10¹⁷ to 10²¹ per cm³ that give the coefficient the carriers' own sign, and leave the Fermi level within 0.5 eV of the gap. At 600 and 900 K it is still rising at one of those limits. At 600 K its coefficient is under 100 μV/K in size, so the carriers' own conduction of heat would leave a poor thermoelectric."]}, "run_times": {"this_property": ["r²SCAN single point, 2 runs (7 atoms): 6 s (54 k-points) and 9 s (256 k-points) on 4 vCPUs (AMD EPYC).", "r²SCAN single point with band energies, 2 runs (7 atoms, 54 k-points): 6 s (bands at 2 k-points) and 7 s (bands at 19 k-points) on 4 vCPUs (AMD EPYC).", "r²SCAN+SOC single point with band energies, 2 runs (7 atoms, 54 k-points): 15 s (bands at 6 k-points) and 23 s (bands at 19 k-points) on 4 vCPUs (Intel Xeon).", "r²SCAN+SOC single point with band energies, 2 runs (7 atoms, 54 k-points): 7 s (bands at 28 k-points) and 12 s (bands at 46 k-points) on 16 vCPUs (AMD EPYC).", "Gaussian-process model of a hybrid's correction to the bands, 3 runs: 1 s each on 4 vCPUs (Intel Xeon), summing to 3 s.", "HSE06+SOC single point with band energies, 2 runs (7 atoms, 32 k-points, light settings): 48 s (bands at 18 k-points) and 63 s (bands at 23 k-points) on 16 vCPUs (AMD EPYC).", "BoltzTraP2, band interpolation and Boltzmann transport (7 atoms, 7 bands, 69 irreducible k-points): 4 s on 4 vCPUs (Intel Xeon).", "BoltzTraP2, band interpolation and search for valleys (7 atoms, 7 bands, 69 irreducible k-points): 2 s on 4 vCPUs (Intel Xeon).", "Together these used 40 vCPU-minutes."]}}